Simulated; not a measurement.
{"formula": "Cu2PSe3", "space_group": "Imm2", "property": "relaxed structure and formation energy", "method": {"name": "r²SCAN", "program": "dft", "known_error": "On compounds other than oxides and halides in our tests, it missed measured formation enthalpies by 0.06 eV per atom and volumes by 1.6% on average. Its competing phases and elements may have used any of our builds. Put on one zero, their energies agreed within 0.13 meV per atom in nine of ten, but about one magnetic run in fifty ended in another state."}, "notes": ["A learned potential took the relaxation's first steps, and DFT finished it. No distortion of lower symmetry was looked for, except any that an order of spins or orbitals brings, so the crystal may be unstable against one.", "The hull is built from a list of measured and predicted phases of these elements, in the same method. Most of those were relaxed by a learned potential and then loosely by DFT, which in a few left the potential's cell as it was.", "In our tests the cohesive energies of 22 transition metals missed by 0.4 eV per atom on average, and a compound carries its elements' errors in proportion.", "The states at the Fermi level are averaged over about 0.1 eV.", "A label such as Se1 counts that element's sites, in the structure's order.", "The formation energy is relative to fcc Cu, black P (measured enthalpies usually start from red P or else from white P, which lies higher) and trigonal Se.", "Our list of phases has no other structure of this formula, so none was compared."], "structure": {"cell": {"a": 4.315, "b": 11.357, "c": 5.032}, "sites": [["Cu", "4d", 0, 0.3358, 0], ["P", "2a", 0, 0, 0.0044], ["Se", "2b", 0, 0.5, 0.3044], ["Se", "4d", 0, 0.1611, 0.2729]], "relaxed_in": "r²SCAN", "before_relaxation": {"source": "a calculated one from the Alexandria database", "space_group": "Imm2", "cell": {"a": 4.294, "b": 11.459, "c": 5.197}, "sites": [["Cu", "4d", 0, 0.3354, 0], ["P", "2a", 0, 0, 0.0095], ["Se", "2b", 0, 0.5, 0.2965], ["Se", "4d", 0, 0.1619, 0.2693]]}}, "values": {"formation_energy_eV_per_atom": -0.149, "energy_above_hull_meV_per_atom": 46, "cohesive_energy_eV_per_atom": 3.28, "band_gap_eV": 0.0, "states_at_fermi_level_per_eV_per_atom": 0.26, "unenhanced_sommerfeld_coefficient_mJ_per_K2_per_mol_of_atoms": 0.61, "density_g_per_cm3": 5.32, "volume_Å3_per_atom": 20.55, "magnetic_order": "none", "dimensions_of_bonding": 3, "is_polar": true, "nearest_neighbours_Å": {"P–Se": 2.27, "Cu–Se": 2.41}, "neighbours": {"Cu": "4 Se (2 at 2.41 and 2 at 2.44 Å) [CuSe₄ tetrahedron, angles 106 to 124°]", "P": "4 Se (2 at 2.27 and 2 at 2.38 Å)", "Se1": "2 P at 2.38 Å and 2 Cu at 2.41 Å", "Se2": "1 P at 2.27 Å and 3 Cu (1 at 2.41 and 2 at 2.44 Å)"}, "shortest_distances_of_other_pairs_Å": {"Cu–Cu": 3.73}, "lowest_mixture_of_other_formulas": [{"formula": "Cu3PSe4", "space_group": "Pmn2_1", "share_of_atoms": 0.889, "formation_energy_eV_per_atom": -0.206, "structure_is_from": "the Materials Project"}, {"formula": "PSe", "space_group": "P2_1/c", "share_of_atoms": 0.111, "formation_energy_eV_per_atom": -0.102, "structure_is_from": "the Materials Project"}], "energy_above_that_mixture_meV_per_atom": 46}, "notes_on_the_results": {"notes": ["Through its 4 Se, Cu shares corners with 7 Cu (Cu–Se–Cu 101 to 124°) and 5 P. Through its 4 Se, P shares corners with 10 Cu and 2 P (P–Se–P 130°).", "The relaxed crystal is itself among the listed phases, one from Alexandria.", "No lower state came from starting with parallel spins."]}, "run_times": {"relaxation_and_ground_state": ["The learned potential PET-MAD, first guess at the structure, which DFT may not use (6 atoms): 14 s on 4 vCPUs (AMD EPYC).", "r²SCAN single point, 5 runs (6 atoms): from 11 s to 31 s (both of those: 240 k-points, spin-polarised, light settings) on 4 vCPUs, summing to 1.8 min.", "r²SCAN relaxation, 2 runs (6 atoms): 18 s (320 k-points, 6 steps) and 76 s (768 k-points, 7 steps) on 4 vCPUs.", "r²SCAN single point with band energies (6 atoms, 432 k-points, bands at 326 k-points): 89 s on 4 vCPUs (Intel Xeon Platinum 8259CL).", "Together these used 20 vCPU-minutes."]}}